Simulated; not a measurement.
{"formula": "Ca2AcSnN", "space_group": "P4/mmm", "property": "Mössbauer parameters", "of": {"nucleus": "119Sn"}, "method": {"name": "r²SCAN+rVV10", "program": "dft", "known_error": "In our tests its isomer shifts missed 27 measured ones by 0.12 mm/s on average, and its splittings were typically a quarter off, and too large for tin(II)."}, "notes": ["The parameters are for atoms at rest. Velocities are for the γ ray of 23.87 keV. The splitting has the sign of eQVzz, for the excited level's tabulated quadrupole moment Q of −132 mb (Stone, IAEA, INDC(NDS)-0833, 2021).", "The isomer shift is against CaSnO₃ or SnO₂, from the density at the nucleus by a straight line that is fitted to the measured shifts of 27 sites. How well it ranks similar crystals hasn't been tested.", "Spin–orbit coupling is left out, which can move the gradients at and beside Sn. In our tests it moved some heavy elements' by next to nothing, and Bi's in Bi₂Se₃ by over half."], "caution": "The crystal's structure or ground state is in some doubt; see the notes after the results.", "structure": {"cell": {"a": 4.954, "c": 5.228}, "sites": [["Ca", "2e", 0, 0.5, 0.5], ["Ac", "1a", 0, 0, 0], ["Sn", "1c", 0.5, 0.5, 0], ["N", "1b", 0, 0, 0.5]], "relaxed_in": "r²SCAN+rVV10", "starting_structure": "a calculated one from the Alexandria database"}, "values": {"sites": {"Sn": {"isomer_shift_mm_per_s": 1.76, "quadrupole_splitting_mm_per_s": -0.4, "Vzz_1e21_V_per_m2": 4.8, "asymmetry": 0, "Vzz_axis": "along c"}}}, "ground_state": {"method": "r²SCAN+rVV10", "program": "dft", "energy_above_hull_meV_per_atom": 0, "magnetic_order": "none"}, "notes_on_the_results": {"notes": ["By Löwdin's projections, Sn's valence shell holds 1.34 s and 3.32 p electrons, of which the p orbital along the axis of Vzz holds 1.13 electrons, and the two across it 1.09 each on average. These counts move charge from anions to cations, so they compare only between sites with like neighbours, and to about 0.03 electron. In our tests an imbalance of under 0.2 electron followed the gradient poorly. In a few test crystals an s electron was worth about +3.6 mm/s of shift, and a p electron −0.4.", "The remaining notes are on the crystal's structure and ground state.", "The ground state's bands, in r²SCAN+rVV10, touch or overlap only slightly, and that functional can close a real gap."]}, "run_times": {"this_property": ["r²SCAN+rVV10 single point with electric field gradients (5 atoms, 3,136 k-points): 13 s on 16 vCPUs (Intel Xeon).", "r²SCAN+rVV10 single point with electric field gradients (5 atoms, 1,452 k-points): 29 s on 4 vCPUs (Intel Xeon).", "r²SCAN+rVV10 single point (5 atoms, 686 k-points): 40 s on 4 vCPUs (Intel Xeon).", "Together these used 8.1 vCPU-minutes."]}}